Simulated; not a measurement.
{"fragment": "RhCp(CO)2", "formula": "RhC7H5O2", "covered_by": "CO*, 12 in the cell, or 7.6 a nm²", "abbreviations": {"Cp": "cyclopentadienyl, C5H5"}, "face": "Rh(111)", "about": "Part of a network of reactions for the thermal atomic layer deposition of Rh on itself. The slab was cut from the crystal at rev-vdW-DF2's lattice (a = 3.811 Å), and is 6.6 Å thick, with its lowest 50% of atoms held. In rev-vdW-DF2's tests of this slab with Cl, CO and an adatom, a finer k-mesh than the energies' moved an energy of adsorption by up to 0.01 eV (0.6%), a wider cell (where the site was the same) by 0.04 eV (2.1%), and more held layers by 0.06 eV (3.0%), where the percentages are of those energies' mean size. The clean slab has no moment in rev-vdW-DF2, but r²SCAN+rVV10 has a magnetic state that is 3 meV an atom lower, which isn't used.", "method": "Plane-wave PAW DFT in our DFT code. rev-vdW-DF2 made the structures and vibrations, from starts that learned potentials proposed, and r²SCAN+rVV10, optB88-vdW and RPBE are single points on those structures. optB88-vdW is close kin to rev-vdW-DF2, so their agreement shows little. RPBE has no dispersion, so it binds large fragments too weakly, to the slab and to each other. A star marks what is adsorbed. Energies are electronic, with no zero-point energy unless they say so. PET-MAD ran with D3 dispersion. The slab is Rh100, with its lowest 50 atoms held, in a cell of 1.57 nm² by 27.5 Å, with a dipole correction. Its k-mesh is 2×2 shifted for structures and 3×3 for energies, which are extrapolated from a Gaussian smearing of 0.2 eV. Each energy had a search for lower electronic states. rev-vdW-DF2's also tested for a magnet, and the other methods have spin only where it found one. In a bond or a structure the slab's atoms are marked (s) and the layer's (l), and z is from the slab's highest atom under the layer alone. Atoms count as bonded within 1.22 times the sum of their covalent radii plus 0.1 Å, and hollows of different stacking aren't told apart. Wavenumbers are with the slab held still, so by the reduced mass the stretch of a bond to one of its atoms is too low, by up to about half where that atom is much the lighter. The layer is held still too, so the stretch of a heavy atom's bond to one of its light atoms can be several times too low. The layer's copies are spectators, and whatever the equation names is added to them. Every structure has that same count, which stay whole on the slab but are arranged anew, and its energy is taken against the layer alone, as its own search arranged it, which needn't be the lowest way. What is added can squeeze the spectators into the rest of a small cell, which can cost more than on a wide face at this coverage. Only a metal atom that is added, bare or in a complex, may bond to spectators, and not if one of its ligands is their like. Any other bond to one counts as another species, and so as another step. Whether such a layer would form, or last at a process's temperature, isn't tested here.", "the_layer_alone_in_rev-vdW-DF2": {"copies_by_their_bonds": {"C to 3 Rh": 9, "C to 1 Rh": 3}}, "known_errors": ["Against 9 binding energies of H, O and small molecules on Ru, Rh and Ir, derived from measurements, the mean absolute error was 0.33 eV (29% of the mean size) in rev-vdW-DF2, 0.49 (43%) in r²SCAN+rVV10, 0.33 (29%) in optB88-vdW and 0.29 (25%) in RPBE. In rev-vdW-DF2, all of them were too strong. RPBE's error is mostly that of NH₃ and two alkanes, which it binds too weakly or not at all. In rev-vdW-DF2, 7 differences between them of over 0.2 eV (0.61 on average) were 25% off, and 100% had the right sign. So rev-vdW-DF2 missed our pass mark (0.2 eV and 25%, with differences under 50% off and 85% right in sign). Trends between faces are barely tested. No measured case had a halogen, a precursor or a large ligand, or was on Mo or a compound.", "In all 26 whole reactions that were checked against tabulated enthalpies (of metal halides, carbonyls and RuO₄), all four methods put the way from the gaseous precursor to the film too far uphill, by a mean 1.6 to 1.9 eV a molecule (47% to 57% of the mean size). Their spread doesn't show this error, and how it's shared among the steps is unknown.", "That check is of clean faces. Among spectators only two values were checked, water's binding among O on Ru and CO's barrier to burning among O on Rh (with 0.44 of a layer, against the measured 0.5), and the mean absolute error was 0.18 eV (20% of the mean size) in rev-vdW-DF2, 0.33 (37%) in r²SCAN+rVV10, 0.18 (21%) in optB88-vdW and 0.27 (30%) in RPBE. These are too few for a pass.", "A lower arrangement may exist. A fragment that is no step's reactant has seldom had such a start.", "Of 161 random states and tops on covered faces, a search twice as long from another seed found one lower by over 0.1 eV for 29 (18%), by 1.12 eV at most, and only a higher one for 25. It found one for 1 of the 2 that had none.", "In 14 random cases with no spin in the narrower cells, VASP's r²SCAN+rVV10 gave the saddles' heights over their two ends within 0.008 eV of this program's on average (1.0% of their mean size), and 0.04 eV at worst."], "search": "The learned potential PET-MAD relaxed 56 starts, and then 32 changes to the lowest. The starts brought the free molecule down onto the layer or into a hole in it, or took its poses from the clean face, so a lower form may lie behind a barrier. Another learned potential relaxed the lowest again. DFT relaxed 4 of the proposed structures.", "reaction": "RhCp(CO)2(g) → RhCp(CO)2*", "its_energy_eV": {"covered": {"rev-vdW-DF2": -2.8, "r²SCAN+rVV10": -3.41, "optB88-vdW": -2.91, "RPBE": -0.06, "range": "3.35 eV, 146% of their mean size (0.61 eV without RPBE)", "signs": "agree"}, "clean": {"rev-vdW-DF2": -3.17, "r²SCAN+rVV10": -3.64, "optB88-vdW": -3.18, "RPBE": -1.42}}, "rise_from_the_clean_face_eV": {"rev-vdW-DF2": 0.37, "r²SCAN+rVV10": 0.23, "optB88-vdW": 0.27, "RPBE": 1.36, "range": "1.13 eV, 203% of their mean size (0.14 eV without RPBE)", "signs": "agree"}, "entrance": "PET-MAD pressed the molecule through the layer onto the slab and lifted it off in several ways, and DFT relaxed only the highest point of the lowest one or two, with the height of its centre held and springs that keep its bonds from stretching far, which can raise it. A point whose layer then moved by over 0.8 Å is passed over, so the easiest way in may be lower. It lay 4.7 Å from the slab, and at -0.64 eV against the free molecule in rev-vdW-DF2. So no clear barrier over the gas was seen, but the potential may hide one further in.", "in_rev-vdW-DF2": {"bonded": "Rh to 3 Rh; C to 1 Rh (×2)", "bonded_on_the_clean_face": "Rh to 3 Rh; C to 1 Rh (×2)", "bonds_to_the_slab_Å": {"Rh1–Rh(s)": [2.6, 2.74, 2.75], "C12–Rh(s)": [1.94], "C14–Rh(s)": [1.94]}, "own_bonds_Å": {"Rh1–C2": 2.24, "Rh1–C4": 2.28, "C2–C4": 1.43, "Rh1–C6": 2.27, "C4–C6": 1.43, "Rh1–C8": 2.26, "C6–C8": 1.44, "Rh1–C10": 2.25, "C2–C10": 1.44, "C8–C10": 1.42, "Rh1–C12": 2.11, "C12–O13": 1.17, "Rh1–C14": 2.11, "C14–O15": 1.17}, "bader_charge_e": 0.3, "bader_charges_e": {"Rh1": 0.44, "C2": -0.07, "C4": -0.06, "C6": -0.07, "C8": -0.05, "C10": -0.06, "C12": 0.86, "O13": -1.07, "C14": 0.86, "O15": -1.07}, "work_function_eV": {"the_layer_alone": 6.87, "with_it": 5.93}, "wavenumbers_cm-1": "63 77 81 88 100 106 138 142 225 235 272 278 317 320 353 403 445 448 483 536 545 792 800 804 833 858 919 937 990 1003 1037 1048 1108 1246 1320 1333 1396 1415 1840 1851 3142 3150 3158 3165 3188", "to_the_nearest_spectators_Å": ["H3–O(l) 2.28", "H9–O(l) 2.52", "H7–O(l) 2.57"], "structure_Å": "Rh1 0.00 0.00 2.13; C2 -0.14 1.44 3.83; H3 0.52 2.30 3.89; C4 -1.42 1.43 3.20; H5 -1.92 2.27 2.73; C6 -1.95 0.10 3.30; H7 -2.91 -0.24 2.94; C8 -1.00 -0.69 4.04; H9 -1.10 -1.74 4.26; C10 0.11 0.14 4.38; H11 1.00 -0.17 4.91; C12 2.04 0.51 1.96; O13 2.83 0.66 2.82; C14 0.61 -2.01 1.95; O15 0.89 -2.77 2.80; Rh(s) -1.03 0.62 -0.17; Rh(s) 0.36 -1.74 0.05; Rh(s) 1.70 0.60 0.06; O(l) 1.75 3.61 2.48; O(l) -2.34 -3.08 2.51; O(l) -4.90 1.33 2.51"}, "doubts": ["Some of these results are doubtful; see the notes after them."], "notes_on_the_results": {"doubts": ["On PET-MAD 7 of 64 starts of RhCp(CO)2* on the clean face broke up, so it may split as it lands. Its state is only the lowest that stayed whole."]}, "run_times": ["a search for a fragment's layers with the learned potential PET-MAD (162 atoms): 3,281 s on 16 vCPUs (AMD EPYC).", "anneals by molecular dynamics, and relaxations with a learned potential, and not DFT (124 atoms): 139 s on one shared H100.", "relaxations with a learned potential, and not DFT, 2 runs (124 to 139 atoms): 2 to 4 s each on one shared H100.", "rev-vdW-DF2 relaxation of a slab in our DFT code, 8 runs (124 to 139 atoms): 182 to 1,317 s each on 16 vCPUs (AMD EPYC, Intel Xeon).", "rev-vdW-DF2 single point on a slab in our DFT code, with a search for lower electronic states, 5 runs (124 to 139 atoms): 147 to 2,929 s each on 16 vCPUs (Intel Xeon).", "a search for a fragment's poses with the learned potential PET-MAD (115 atoms): 945 s on 16 vCPUs (AMD EPYC).", "a search for a fragment's poses among spectators with the learned potential PET-MAD (139 atoms): 2,139 s on 16 vCPUs (AMD EPYC).", "r²SCAN+rVV10 single point on a slab in our DFT code, with a search for lower electronic states, 4 runs (124 to 139 atoms): 482 to 824 s each on 16 vCPUs (AMD EPYC, Intel Xeon).", "optB88-vdW single point on a slab in our DFT code, with a search for lower electronic states, 4 runs (124 to 139 atoms): 165 to 334 s each on 16 vCPUs (AMD EPYC, Intel Xeon).", "RPBE single point on a slab in our DFT code, with a search for lower electronic states, 4 runs (124 to 139 atoms): 128 to 172 s each on 16 vCPUs (AMD EPYC, Intel Xeon).", "rev-vdW-DF2 force constants of an adsorbate by finite differences in our DFT code, 3 runs (139 atoms): 3,225 to 4,520 s each on 16 vCPUs (Intel Xeon).", "rev-vdW-DF2 relaxation with a molecule's height held in our DFT code, with the learned potential PET-MAD choosing the steps (139 atoms): 1,347 s on 16 vCPUs (Intel Xeon).", "a run of our DFT code that needed more memory, 2 runs (124 to 139 atoms): 629 to 682 s each on 16 vCPUs (AMD EPYC, Intel Xeon).", "rev-vdW-DF2 single point on a slab in our DFT code, with a search for lower electronic states, 2 runs (124 to 139 atoms): 852 to 1,122 s each on 32 vCPUs (Intel Xeon)."]}